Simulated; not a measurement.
{"formula": "ZrIr3B4", "space_group": "P6_3/m", "property": "pair of antisites", "of": {"defect": "B and Ir on each other's sites", "charge": 0}, "method": {"name": "r²SCAN supercell, relaxed in a fixed cell", "program": "dft", "known_error": "It wasn't checked against measurement; in our tests larger cells changed it by up to 0.52 eV, and may change it by more where the two atoms aren't neighbours or leave their sites."}, "notes": ["Two nearby atoms of unlike elements, from among B, Ir and Zr, were exchanged in a supercell of 96 atoms that repeats every 10.4 Å, and all atoms were relaxed in the fixed cell.", "An element's sites are numbered in the order in which the structure lists them.", "The values leave out spin–orbit coupling."], "values": {"energy_to_exchange_two_nearby_atoms_eV": 1.25}, "structure": {"cell": {"a": 7.585, "c": 3.527}, "sites": [["Zr", "2c", "1/3", "2/3", 0.25], ["Ir", "6h", 0.3309, 0.074, 0.25], ["B", "2b", 0, 0, 0], ["B", "6h", 0.4474, 0.3967, 0.25]], "relaxed_in": "r²SCAN", "starting_structure": "a calculated one from the Materials Project"}, "ground_state": {"method": "r²SCAN", "program": "dft", "energy_above_hull_meV_per_atom": 4, "magnetic_order": "none"}, "notes_on_the_results": {"notes": ["The cheapest pair that stays exchanged is B1–Ir (2.45 Å), whose exchange takes 1.25 eV.", "The mean distance to the atoms that were nearest to each site goes from 1.76 to 2.10 Å with Ir on B1's site (2 B, which end at 1.99 to 2.21 Å) and from 2.16 to 1.78 Å with B on Ir's site (4 B, which end at 1.70 to 1.86 Å). The distances that shorten by 0.4 Å or more, to under 3.6 Å, are 1 B–Ir from 3.34 to 2.14 Å, 2 B–B from 2.15 to 1.72 Å, 1 Ir–Ir from 3.49 to 3.02 Å, 1 B–Ir from 3.34 to 2.83 Å, 1 B–Ir from 4.17 to 3.30 Å, 1 B–Ir from 4.01 to 3.53 Å and 3 more, which may include new bonds. In all, 1 Ir and 1 B move by 0.7 to 0.8 Å.", "A learned potential (PET-OMat) gave DFT its first guesses, and found no other low minimum by pushing the atoms around this pair, leaving aside any in which it goes back. Also relaxed: B2–Ir (2.17 Å), 3.13 eV higher; B2–Zr (4.38 Å) from a pushed guess, 3.87 eV higher. Part of that comparison is only on the relaxation's coarser k-points. B2–Zr (2.59 Å) and B2–Zr (2.63 Å) don't count, since on relaxing one of the two atoms goes back to its own site. Further pairs were relaxed only with that potential, which puts B2–Ir (2.16 Å), Ir–Zr (2.91 Å), Ir–Zr (3.10 Å) and 3 more higher, though it can misrank them."]}, "run_times": {"this_property": ["The learned potential PET-OMat, relaxations of a supercell with an antisite pair, 2 runs (96 atoms): 57 s (1 defect position) and 71 s (10 defect positions) on 16 vCPUs.", "r²SCAN relaxation in a fixed cell, 7 runs (96 atoms, 3×3×3 k-mesh): from 2.4 min (6 steps) to 7.3 min (17 steps) on 16 vCPUs, summing to 28 min.", "r²SCAN single point, 13 runs: from 15 s (16 atoms, 972 k-points) to 8.3 min (96 atoms, 162 k-points) on 16 vCPUs (AMD EPYC), summing to 51 min.", "r²SCAN single point (16 atoms, 162 k-points): 11 s on 4 vCPUs (AMD EPYC).", "Together these used 22 vCPU-hours.", "Its runs, timed or not, include those on the perfect crystal."]}}